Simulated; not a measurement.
{"defect": "interstitial O", "place": "2.3 Å into the GaN from interface 2, the N face, (000-1), of GaN under SiO₂", "stack": "SiO₂ on the polar faces of GaN", "series": ["interstitial O in a stack of SiO₂ on the polar faces of GaN, by its depth at interface 2, the N face, (000-1), of GaN under SiO₂"], "model": "The clean cell has 266 atoms and is 11.5 × 11.5 Å in the plane. It repeats 12 Å of GaN and 13 Å of amorphous SiO₂, with no vacuum. In the plane the GaN has r²SCAN's lattice constant (a = 3.184 Å). The film is one small, fully bonded network of about 2.3 g/cm³, which stands in for the glass. Interface 1 has 12 Ga–O bonds to the film. Interface 2 has seven N–Si and four N–Ga bonds to the film, with four Ga atoms in the film beside it. Both faces' bonding was chosen by counting electrons, to fill every bond and to offset the crystal's polarisation. The cell has one threefold Ga atom and three threefold O atoms. The cell is one of 48 networks that were annealed by switching bonds under a model of springs, with six H atoms on chosen sorts of site. The learned potential PET-MAD relaxed the lowest, and r²SCAN chose among eight for a low energy, a clean gap, a small field in the channel and a usual density. The cell was aged until 47 anneals and pushes with PET-MAD proposed nothing that r²SCAN put 0.01 eV lower. r²SCAN then relaxed its atoms and its period. A real interface has many local structures, and this is only one.", "method": "Plane-wave PAW DFT in our DFT code, with waves that fade out about a cutoff of 510 eV and end at 561, the one k-point (¼, ¼, ¼) and 0.01 eV of Gaussian smearing. The meta-GGA r²SCAN and the screened hybrid HSE06 each relaxed all the atoms, at a fixed lattice. The learned potential PET-MAD, which knows no charge, relaxed 80 starts near this site and proposed 32 forms. Rough neutral single points, and then the relaxed states' orbitals, suggested which charges could be stable with the Fermi level between about -0.2 and 3.5 eV on HSE06's scale below. No charge past ±4 was tried, nor past ±2 in a cell that differs from the clean one only by an O atom or an added H. r²SCAN relaxed the likeliest forms, and some that were built by rule, with the charge +2, +1 or 0. In each charge that it held, it also relaxed any new form among the lowest two that another learned potential found from those forms and 32 or more distortions. That search had two rounds, whose starts and forms are counted together, repeats included. The second had more and other distortions, and handed up to twice as many forms to r²SCAN. HSE06 relaxed the lowest of them and further starts, with the charge +2, +1 or 0. Each charge's lowest state was then solved again, in every functional, with a free spin and a search for lower electronic states. A charge counts only if it stays at the defect. Its periodic images are removed by this study's own solution of Komsa and Pasquarello's model, with a Gaussian charge and a fitted dipole between layers of calculated permittivity, lined up at the far atoms. As a check, HSE06 relaxed each state again in a cell of twice the area, without that search. A layer's band edges are calculated apart, in the same functional on a k-mesh, and lined up by the potential at its inner atoms. They are the bulk material's, and lack a thin layer's confinement, though a monolayer's are those of the lone sheet. A crystal's have r²SCAN's shift from spin–orbit coupling, which nothing else has, and a glass's lie in the tails of its bands. No energy has vibrations or temperature.", "known_errors": "Against 10 measured levels of dangling bonds at Si and SiC under SiO₂, HSE06 was 0.58 eV off on average (28% of the gap). That failed our check, as it did no better between like cases than predicting no change. On Si its +1/0 levels were on average 0.31 eV too low (28%), and its 0/−1 levels 0.13 eV too high (12%). On SiC those of a C adatom over a second-layer C, which may not be the measured centre, were 2.01 eV too high (62%). On the hollow site, which was tried afterwards, its +1/0 level was 0.43 eV too low (13%), and its 0/−1 level 0.92 eV too high (28%). Against 46 measured levels of main-group defects in bulk crystals, placed in the middle of such stacks' channels, HSE06 gave a value for 43, and was 0.13 eV off on average (7% of the gap). That missed our marks, but beat predicting no change between like cases. Against 24 measured levels of transition metals placed likewise, HSE06 was 0.18 eV off on average (13% of the gap). That passed our check. Against 9 measured levels in insulators, which are less surely assigned, HSE06 gave a value for 7, and was 0.54 eV off on average (8% of the insulator's calculated gap), mostly too low. That missed our marks, but beat predicting no change between like cases. Against 36 measured valence offsets at insulators, HSE06 was 0.73 eV off on average (36% of their size), mostly too low. That missed our marks, but beat predicting no change between like cases. HSE06's isotropic hyperfine couplings were a median of 22% from 9 measured ones. That missed our marks, but beat predicting no change between like cases. This stack's HSE06 barrier for holes from GaN into amorphous SiO₂, at its (0001) face, is 1.16 eV (53%) under the median of 4 laboratories' measurements, which span 1.4 eV. This stack's HSE06 barrier for holes from GaN into amorphous SiO₂, at its (000-1) face, is 1.60 eV (60%) under the median of 2 laboratories' measurements, which span 1.1 eV. This stack's HSE06 barrier for electrons from GaN into amorphous SiO₂, at its (0001) face, is 0.31 eV (11%) over one laboratory's measurement. This stack's HSE06 barrier for electrons from GaN into amorphous SiO₂, at its (000-1) face, is 1.10 eV (52%) over one laboratory's measurement. A 4×4 k-mesh moved r²SCAN's formation energies of seven defects by up to 0.03 eV (about 1%) in a stack on Si that is 12 Å wide, and a Si vacancy's by 0.18 eV (about 5%) in one of 11 Å. The search for forms had one round unless the method says two, and it can miss a lower one, above all in a glass. After one round, a harder search put some charge over 0.1 eV lower in r²SCAN in 18 of 70 random defects, by 0.55 eV on average (19% of those formation energies) and up to 1.3. After two, a third round did so in 8 of 50 others, by 0.47 eV on average (23% of those formation energies) and up to 1.0. A state with fewer than two unpaired electrons had our DFT code's light search for lower electronic states, and its standard one lowered none of 180 such states. In 139 defects, VASP's r²SCAN levels on the same structures differed by 0.02 eV on average (0.8% of the first layer's HSE06 gap).", "conventions": "Edges, levels and orbitals count from each functional's own valence edge of GaN, where that layer comes nearest to the defect. A formation energy has the Fermi level there, and exchanges atoms with O₂ molecules. Atoms keep their numbers in the clean stack. The near atoms' places count from the defect's centre, with z across the layers. Each is at its periodic image nearest that, so a bond may cross the cell's edge. An IAO charge is an atom's charge in our DFT code's intrinsic atomic orbitals. A distortion includes any shift of whole layers against each other, which so small a cell can exaggerate.", "band_edges_eV": {"HSE06": {"GaN": {"valence": 0.0, "conduction": 3.21}, "amorphous SiO₂": {"valence": -1.06, "conduction": 6.41}}, "HISS": {"GaN": {"valence": 0.0, "conduction": 4.06}, "amorphous SiO₂": {"valence": -1.29, "conduction": 7.25}}, "TASK": {"GaN": {"valence": 0.0, "conduction": 3.11}, "amorphous SiO₂": {"valence": -0.9, "conduction": 7.6}}, "r²SCAN": {"GaN": {"valence": 0.0, "conduction": 2.36}, "amorphous SiO₂": {"valence": -0.76, "conduction": 5.6}}, "G₀W₀ from HSE06, in the bulk crystal, on HSE06's scale, with no like correction to the defect's levels": {"known_error": "G₀W₀'s edges aren't shown to be better than the hybrids'. It has no vertex terms or vibrations, its gap of Si is 1.41 eV, or 26% over the 1.12 measured at room temperature, and a start from r²SCAN made seven crystals' gaps 6 to 15% narrower.", "GaN": {"valence": -0.8, "conduction": 3.11}}}, "lowest held charges as the Fermi level rises through the gap of GaN": {"HSE06": ["+1", "0"], "HISS": ["+1", "0"], "TASK": ["+1", "0"], "r²SCAN": ["+1", "0"]}, "charge_transition_levels": [{"charges": "+1/0", "eV": {"HSE06": 0.7, "HISS": 1.11, "TASK": 0.13, "r²SCAN": 0.15}, "against GaN": {"in the gap": ["HSE06", "HISS", "TASK", "r²SCAN"]}, "in_HSE06": {"both_charges_can_be_the_lowest": true, "mass_weighted_distortion_angstrom_root_u": 4.1, "note": "The two charges differ in their bonds, so the distortion and any relaxation energy include that rebonding, which may have a barrier.", "from the edges of GaN, eV": {"over_valence": 0.7, "under_conduction": 2.51}, "from the edges of amorphous SiO₂, eV": {"over_valence": 1.76, "under_conduction": 5.71}, "at the fixed atoms of charge +1": {"vertical_level_eV": 2.23, "relaxation_energy_eV": 1.53}, "eV in a cell of twice the area": 0.67}}], "charge_states": [{"charge": "+1", "formation_energy_eV": {"HSE06": 0.1, "HISS": -0.39, "r²SCAN": 0.52}, "in_HSE06": {"net_spin_moment_mu_B": 1, "atoms": [{"atom": "O267", "bonds_angstrom": {"N39": 1.331, "Ga51": 2.038, "Ga24": 2.07}, "bond_angles_degrees": [94.3, 118.6, 147.1], "iao_charge": -0.4}, {"atom": "N39", "bonds_angstrom": {"O267": 1.331, "Ga56": 1.94, "Ga57": 1.941}, "bond_angles_degrees": [114.9, 117.2, 127.7], "iao_charge": -0.25, "iao_charge_in_the_clean_stack": -0.85}, {"atom": "Ga24", "bonds_angstrom": {"N12": 1.904, "N6": 1.937, "N11": 1.975, "O267": 2.07, "O160": 2.236}, "iao_charge": 0.92, "iao_charge_in_the_clean_stack": 0.84}, {"atom": "Ga51", "bonds_angstrom": {"N37": 1.888, "N36": 1.895, "N66": 1.925, "O267": 2.038}, "bond_angles_degrees": [91.0, 91.7, 114.8, 116.2, 116.3, 122.8], "iao_charge": 0.9, "iao_charge_in_the_clean_stack": 0.84}], "new_bonds_angstrom": {"Ga24–O160": 2.24, "Ga24–O267": 2.07, "N39–O267": 1.33, "Ga51–O267": 2.04}, "broken_bonds_angstrom": {"Ga24–N39": 2.95, "N39–Ga51": 2.52}, "largest_move_of_a_host_atom_angstrom": {"within 5 Å": 0.63, "beyond": 0.19}, "hirshfeld_spins": {"N39": 0.59, "O267": 0.21}, "hyperfine_couplings_MHz": [{"atom": "N39", "isotope": "N-14", "isotropic": 33.5, "principal_values": [-4.0, -2.0, 106.5]}, {"atom": "O267", "isotope": "O-17", "isotropic": -22.2, "principal_values": [-101.1, 15.8, 18.8]}, {"atom": "Ga56", "isotope": "Ga-69", "isotropic": -77.6, "principal_values": [-81.9, -76.4, -74.6]}, {"atom": "Ga57", "isotope": "Ga-69", "isotropic": -75.0, "principal_values": [-79.3, -73.6, -72.0]}], "localised_orbitals": [{"eV": 1.96, "spin": "down", "filling": 0.0, "share_on_the_near_atoms": 0.87, "largest_shares": {"N39": 0.55, "O267": 0.19}}], "included_correction_for_periodic_images_eV": 0.09, "near_atoms_angstrom": {"O267": [0.05, -0.06, 0.26], "N39": [0.98, 0.17, 1.18], "Ga24": [0.56, 0.12, -1.73], "Ga51": [-1.4, -0.52, 1.62], "N6": [-1.26, -0.42, -2.07], "Ga22": [-2.46, 0.83, -1.06], "N37": [-2.53, 0.83, 0.92], "N12": [1.13, 1.94, -1.76], "N11": [1.94, -1.29, -1.66], "Ga57": [1.14, 2.02, 1.75], "N36": [-1.62, -2.25, 0.89], "Ga21": [-1.62, -2.19, -1.12], "Ga56": [2.1, -1.33, 1.7], "Ga17": [-0.21, 3.1, -0.97], "N32": [-0.24, 3.11, 1.01], "N38": [1.51, -3.0, 0.99], "Ga23": [1.5, -3.06, -0.96], "N66": [-1.12, -0.43, 3.52], "O160": [1.51, 0.11, -3.76]}}, "change of HSE06's formation energy in a cell of twice the area, eV": 0.02, "higher_forms_without_the_electronic_search": {"HSE06": [{"eV_higher": 0.21, "net_spin_moment_mu_B": 1, "new_bonds_angstrom": {"Ga21–O267": 1.96, "N36–O267": 1.34, "Ga51–O267": 2.0}, "broken_bonds_angstrom": {"Ga21–N36": 2.79, "N36–Ga51": 2.62}}], "r²SCAN": [{"eV_higher": 0.17, "net_spin_moment_mu_B": 1, "new_bonds_angstrom": {"Ga24–O160": 2.23, "Ga24–O267": 2.06, "N39–O267": 1.35, "Ga57–O267": 2.05}, "broken_bonds_angstrom": {"Ga24–N39": 3.0, "N39–Ga57": 2.53}}, {"eV_higher": 0.27, "net_spin_moment_mu_B": 1, "new_bonds_angstrom": {"Ga24–O160": 2.26, "Ga24–O267": 2.09, "N39–O267": 1.35, "Ga56–O267": 2.03}, "broken_bonds_angstrom": {"Ga24–N39": 2.99, "N39–Ga56": 2.55}}, {"eV_higher": 0.37, "net_spin_moment_mu_B": 1, "new_bonds_angstrom": {"N39–O267": 1.36, "Ga51–O267": 1.96, "Ga56–O267": 1.94}, "broken_bonds_angstrom": {"N39–Ga51": 2.68, "N39–Ga56": 2.81}}, {"eV_higher": 0.41, "net_spin_moment_mu_B": 1, "new_bonds_angstrom": {"N39–O267": 1.36, "Ga51–O267": 1.94, "Ga57–O267": 1.94}, "broken_bonds_angstrom": {"N39–Ga51": 2.7, "N39–Ga57": 2.79}}]}}, {"charge": "0", "formation_energy_eV": {"HSE06": 0.79, "HISS": 0.72, "r²SCAN": 0.67}, "in_HSE06": {"net_spin_moment_mu_B": 0, "atoms": [{"atom": "O267", "bonds_angstrom": {"N39": 1.437, "Ga24": 1.85, "Ga51": 2.152}, "bond_angles_degrees": [62.8, 134.4, 161.9], "iao_charge": -0.54}, {"atom": "Ga24", "bonds_angstrom": {"O267": 1.85, "N12": 1.917, "N6": 1.972, "N11": 1.981}, "bond_angles_degrees": [81.8, 99.7, 102.5, 117.2, 118.7, 122.1], "iao_charge": 0.92, "iao_charge_in_the_clean_stack": 0.84}, {"atom": "N39", "bonds_angstrom": {"O267": 1.437, "Ga57": 1.928, "Ga56": 1.93, "Ga51": 1.968}, "bond_angles_degrees": [76.7, 110.5, 115.7, 115.8, 116.0, 116.2], "iao_charge": -0.51, "iao_charge_in_the_clean_stack": -0.85}], "new_bonds_angstrom": {"Ga24–O267": 1.85, "N39–O267": 1.44, "Ga51–O267": 2.15}, "broken_bonds_angstrom": {"Ga24–N39": 3.03}, "largest_move_of_a_host_atom_angstrom": {"within 5 Å": 0.64, "beyond": 0.22}, "included_correction_for_periodic_images_eV": 0.0, "near_atoms_angstrom": {"O267": [0.0, 0.0, 0.0], "N39": [0.62, 0.07, 1.29], "Ga24": [0.61, 0.13, -1.74], "Ga51": [-1.22, -0.46, 1.71], "N6": [-1.24, -0.42, -2.13], "Ga22": [-2.38, 0.8, -1.0], "Ga57": [1.08, 1.9, 1.72], "N37": [-2.48, 0.81, 0.98], "Ga21": [-1.57, -2.14, -1.08], "Ga56": [1.98, -1.25, 1.66], "N36": [-1.6, -2.2, 0.93], "N11": [1.99, -1.29, -1.72], "N12": [1.17, 1.96, -1.84], "Ga17": [-0.18, 3.09, -0.98], "N32": [-0.24, 3.1, 1.0], "N38": [1.51, -2.99, 0.98], "Ga23": [1.52, -3.03, -0.97]}}, "change of HSE06's formation energy in a cell of twice the area, eV": -0.01, "higher_forms_without_the_electronic_search": {"HSE06": [{"eV_higher": 0.19, "net_spin_moment_mu_B": 0, "new_bonds_angstrom": {"N6–O246": 1.5, "Ga21–O267": 1.92, "Ga22–O267": 1.82, "Ga24–O267": 1.89}, "broken_bonds_angstrom": {"N6–Ga22": 3.6, "N6–Ga24": 2.53}}], "r²SCAN": [{"eV_higher": 0.18, "net_spin_moment_mu_B": 0, "new_bonds_angstrom": {"N6–O246": 1.54, "Ga21–O267": 1.92, "Ga22–O267": 1.82, "Ga24–O267": 1.89}, "broken_bonds_angstrom": {"N6–Ga22": 3.59, "N6–Ga24": 2.5}}, {"eV_higher": 0.29, "net_spin_moment_mu_B": 0, "new_bonds_angstrom": {"Ga21–O267": 1.81, "N36–O267": 1.46, "Ga51–O267": 2.07}, "broken_bonds_angstrom": {"Ga21–N36": 2.98}}, {"eV_higher": 0.49, "net_spin_moment_mu_B": 0, "new_bonds_angstrom": {"Ga21–O267": 1.82, "N36–O267": 1.46, "Ga50–O267": 2.13}, "broken_bonds_angstrom": {"Ga21–N36": 3.02}}, {"eV_higher": 0.87, "net_spin_moment_mu_B": 0, "new_bonds_angstrom": {"N39–O267": 1.48, "Ga51–O267": 2.04, "Ga56–O267": 1.81}, "broken_bonds_angstrom": {"N39–Ga56": 2.98}}, {"eV_higher": 0.93, "net_spin_moment_mu_B": 0, "new_bonds_angstrom": {"N39–O267": 1.46, "Ga51–O267": 1.86, "Ga57–O267": 1.86}, "broken_bonds_angstrom": {"N39–Ga51": 2.6, "N39–Ga57": 2.78}}]}}], "to_add_to_HSE06's_formation_energies_eV": {"with O from amorphous SiO₂ that is in equilibrium with the element Si": 4.29}, "HSE06's levels beyond that range, without the electronic search, eV": {"+2/+1": -0.58}, "agreement_of_the_functionals": {"formation_energies_of_one_sign": "1 of 2"}, "run_times": ["r²SCAN relaxation in our DFT code (266 atoms): 59 s on 16 vCPUs (AMD EPYC).", "search of the defect's forms with the learned potential PET-MAD, 2 runs (267 atoms): 458 to 468 s each on 16 vCPUs (AMD EPYC).", "r²SCAN single point with a search for lower states in our DFT code (266 atoms): 203 s on 16 vCPUs (AMD EPYC).", "r²SCAN rough single points on the proposed forms in our DFT code, 8 runs (267 atoms): 152 to 235 s each on 16 vCPUs (AMD EPYC 9755, Intel Xeon 6975P-C).", "r²SCAN relaxation in our DFT code, 29 runs (266 to 267 atoms): 11 to 36 s each on one H100.", "relaxations with a learned potential, and not DFT, 4 runs (267 atoms): 8 to 18 s each on one shared H100.", "r²SCAN single point with a search for lower states in our DFT code, 2 runs (267 atoms): 14 to 20 s each on one H100.", "HSE06 relaxation in our DFT code (266 atoms): 371 s on 16 vCPUs (AMD EPYC).", "HSE06 single point with a search for lower states in our DFT code (266 atoms): 41 s on one H200.", "HSE06 relaxation in our DFT code, 7 runs (267 to 533 atoms): 18 to 92 s each on one H100.", "HSE06 single point with a search for lower states in our DFT code, 3 runs (267 atoms): 39 to 48 s each on one H100.", "HISS single point with a search for lower states in our DFT code, 2 runs (267 atoms): 59 to 68 s each on one H100.", "HISS single point with a search for lower states in our DFT code (266 atoms): 93 s on one H200.", "TASK single point with a search for lower states in our DFT code, 2 runs (267 atoms): 13 to 19 s each on one H100.", "TASK single point with a search for lower states in our DFT code (266 atoms): 142 s on 16 vCPUs (AMD EPYC).", "HSE06 relaxation in our DFT code (532 atoms): 36 s on one H200."]}